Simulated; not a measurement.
{"formula": "Ru4RhPt4", "space_group": "I4/mmm", "property": "Bader charges", "method": {"name": "r²SCAN, with Bader's analysis of the density", "program": "our DFT code", "known_error": "In our tests on over 100 crystals, our DFT code's and VASP's mean charges of an element differed by 0.01 e in the median, and by about 0.3 e at most, in perchlorates, where our DFT code's match a calculation with all the electrons."}, "notes": ["A Bader charge is not an oxidation state: in a salt it's usually smaller, and in an alloy it also counts how the atoms share the space.", "Our own script averages the atoms' charges, and gives any maximum of the density on a bond between two like atoms of a non-metal or metalloid to those atoms.", "Electrons between the atoms, as in an electride, count as an atom's unless the density has a maximum there.", "The values leave out spin–orbit coupling."], "structure": {"cell": {"a": 8.196, "c": 3.834}, "sites": [["Ru", "8i", 0.3452, 0, 0], ["Rh", "2a", 0, 0, 0], ["Pt", "8h", 0.3321, 0.3321, 0]], "relaxed_in": "r²SCAN", "starting_structure": "a calculated one from the Alexandria database"}, "values": {"mean_charges_e": {"Ru": 0.3, "Rh": 0.09, "Pt": -0.33}, "mean_basin_volumes_Å3": {"Ru": 13.0, "Rh": 13.9, "Pt": 15.7}}, "ground_state": {"method": "r²SCAN", "program": "our DFT code", "energy_above_hull_meV_per_atom": 11, "magnetic_order": "none"}, "run_times": {"this_property": ["Our DFT code, r²SCAN single point with Bader charges (9 atoms, 648 k-points): 24 s on 4 vCPUs (AMD EPYC)."]}}